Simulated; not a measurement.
{"formula": "MgHgSi2P4", "space_group": "I-4", "property": "lattice thermal conductivity", "of": {"temperature_K": 300}, "method": {"name": "the phonons' Boltzmann equation with three-phonon, four-phonon and isotope scattering, and wave-like tunnelling between branches, on forces from r²SCAN", "program": "The DFT code, phono3py 4.13 and FourPhonon 1.3, with our own scripts for the force constants", "known_error": "In our test of r²SCAN near 300 K on 44 crystals that are bonded in three dimensions, it lay typically 13% above single crystals' measured values and 50% above polycrystals', and one in ten was off by a factor of 2."}, "notes": ["Mg and Hg are ordered here on sites with like surroundings, over which a real sample may mix them at random. The conductivity is the ordered model's. Scattering by disorder is left out, so the disordered alloy's may be several times lower, above all where it mixes unlike masses.", "The conductivity is a mean over directions, for the perfect lattice as it is at 0 K, whether or not that survives to this temperature.", "The force constants were fitted to the forces in 178 randomly displaced supercells, with Born charges found by perturbation theory with r²SCAN.", "The strongest bonds set the cubic forces' share, which says little of a loosely held atom.", "The carriers' medians are weighted by the heat that each mode carries, and that of the free path needn't be the product of the other two. These medians follow whichever modes still carry the heat, so more scattering can raise them.", "Branches are counted from the lowest at each wavevector.", "The phonons' mesh has 1,210 wavevectors, and a listed mode's share of the heat is that of all its equivalent wavevectors together. The modes nearest Γ also stand for the longer waves that the mesh misses, so their shares, and those of the lowest frequencies, depend on the mesh. The four-phonon rates are sampled at random, so the lifetime and share of a mode that is scattered mostly that way can be far off.", "Tunnelling between branches is in the conductivity, and is left out of the shares of the heat and of the medians.", "The grains' walls are taken to scatter every phonon. The values by axis within one grain have the bulk crystal's tunnelling.", "Wavevectors q are in the reciprocal axes of the conventional cell.", "The values leave out spin–orbit coupling.", "The remaining notes are on the crystal's structure and ground state.", "The gap in r²SCAN is typically 20 to 30% too narrow, by our tests."], "structure": {"cell": {"a": 5.675, "c": 10.427}, "sites": [["Mg", "2a", 0, 0, 0], ["Hg", "2c", 0, 0.5, 0.25], ["Si", "2b", 0, 0, 0.5], ["Si", "2d", 0, 0.5, 0.75], ["P", "8g", 0.2064, 0.7467, 0.6231]], "relaxed_in": "r²SCAN", "starting_structure": "a calculated one from the Open Quantum Materials Database"}, "values": {"conductivity_W_per_m_K": 7.2, "conductivity_by_axis_W_per_m_K": {"a": 7.2, "b": 7.2, "c": 7.1}, "isotopically_pure_conductivity_W_per_m_K": 7.3, "conductivity_in_100_nm_grains_W_per_m_K": 3.3, "conductivity_by_axis_within_one_100_nm_grain_W_per_m_K": {"a": 3.6, "b": 3.6, "c": 2.9}, "frequency_below_which_heat_is_carried_in_100_nm_grains_cm-1": {"50%": 117, "90%": 247}, "percent_of_heat_by_the_lowest_three_branches_in_100_nm_grains": 28, "lattice_thermal_diffusivity_mm2_per_s": 4.3, "isochoric_heat_capacity_MJ_per_m3_K": 1.66, "heat_carriers": {"median_free_path_nm": 170, "median_speed_km_per_s": 2.5, "median_lifetime_ps": 82, "percent_of_heat_capacity_that_carries_half_the_heat": 0.27}, "frequency_below_which_heat_is_carried_cm-1": {"50%": 31, "90%": 168}, "percent_of_heat_by_frequency_cm-1": {"0 to 25": 33, "25 to 50": 29, "50 to 75": 1, "75 to 100": 4, "100 to 125": 12, "125 to 150": 8, "150 to 175": 4, "175 to 200": 2, "200 to 225": 2, "225 to 250": 1, "over 250": 5}, "percent_of_heat_by_branch": {"1": 27, "2": 26, "3": 11, "4": 4, "5": 9, "6": 10, "7 to 24": 13}, "modes_that_carry_the_most_heat": [{"branch": 2, "at": "q = (1/11, 0, 0)", "equivalent_wavevectors": 4, "frequency_cm-1": 19, "speed_km_per_s": 3.3, "lifetime_ps": 460, "percent_of_heat": 9.6}, {"branch": 1, "at": "q = (1/11, 0, 1/5)", "equivalent_wavevectors": 8, "frequency_cm-1": 20, "speed_km_per_s": 2.2, "lifetime_ps": 320, "percent_of_heat": 6.2}, {"branch": 3, "at": "q = (1/11, 0, 0)", "equivalent_wavevectors": 4, "frequency_cm-1": 28, "speed_km_per_s": 4.7, "lifetime_ps": 120, "percent_of_heat": 5.0}, {"branch": 1, "at": "q = (1/11, 0, 0)", "equivalent_wavevectors": 4, "frequency_cm-1": 18, "speed_km_per_s": 3.1, "lifetime_ps": 240, "percent_of_heat": 4.4}, {"branch": 1, "at": "q = (1/11, 1/11, 0)", "equivalent_wavevectors": 4, "frequency_cm-1": 20, "speed_km_per_s": 2.5, "lifetime_ps": 340, "percent_of_heat": 3.6}, {"branch": 2, "at": "q = (1/11, 0, 1/5)", "equivalent_wavevectors": 8, "frequency_cm-1": 29, "speed_km_per_s": 2.8, "lifetime_ps": 120, "percent_of_heat": 3.5}, {"branch": 1, "at": "q = (0, 0, 1/5)", "equivalent_wavevectors": 2, "frequency_cm-1": 22, "speed_km_per_s": 3.1, "lifetime_ps": 300, "percent_of_heat": 3.5}, {"branch": 2, "at": "q = (0, 0, 1/5)", "equivalent_wavevectors": 2, "frequency_cm-1": 22, "speed_km_per_s": 3.1, "lifetime_ps": 300, "percent_of_heat": 3.5}], "heat_capacity_weighted_anharmonic_linewidth_percent_of_frequency": 1.2, "cubic_forces_at_classical_thermal_displacements_percent_of_harmonic": 16, "four_phonon_percent_of_heat_carrying_phonons_scattering": 16, "tunnelling_percent_of_conductivity": 2}, "ground_state": {"method": "r²SCAN", "program": "dft", "energy_above_hull_meV_per_atom": 0, "magnetic_order": "none"}, "notes_on_the_results": {"notes": ["The conductivity would be 21% higher without four-phonon scattering, and 1% lower in the relaxation-time approximation.", "Our own correction for the longest sound waves, which phono3py's mesh samples poorly, gives 18% of the conductivity.", "Tunnelling isn't calculated again for the mean values without four-phonon scattering, with one isotope of each element and in grains, but is held at 0.12 W/(m K).", "By the fitted force constants, the lowest optical mode at Γ is 70 cm⁻¹, moving the atoms mostly perpendicular to c, with 41% of its kinetic energy on Hg, 33% on P, 15% on Mg and 12% on Si; and the lowest mode of the waves that double the cell, at q = (1/2, 0, 1/2), is 45 cm⁻¹, moving the atoms mostly along c, with 92% of its kinetic energy on Hg.", "A separate calculation of its harmonic spectrum, by frozen waves, found no imaginary mode at its own wavevectors."]}, "run_times": {"this_property": ["Drawing of randomly displaced supercells: 1 s on 4 vCPUs (AMD EPYC).", "r²SCAN single point, 66 runs: from 8 s (40 atoms, 9 k-points) to 16 s (40 atoms, 12 k-points) on 16 vCPUs (AMD EPYC), summing to 12 min.", "r²SCAN single point, 116 runs: from 10 s (24 atoms, 12 k-points) to 27 s (40 atoms, 2×2×2 k-mesh) on 4 vCPUs (AMD EPYC), summing to 35 min.", "r²SCAN DFPT permittivity and Born charges with their ground state (8 atoms, 5×5×5 k-mesh, further k-points of its own for the field's response): 16 s on 16 vCPUs (AMD EPYC).", "phono3py and FourPhonon, phonon Boltzmann transport with three-phonon scattering and randomly sampled four-phonon processes, after a fit of force constants to given forces (8 atoms, 1,210 three-phonon q-points): 2.9 min on 16 vCPUs (Intel Xeon).", "Together these used 6.4 vCPU-hours."]}}